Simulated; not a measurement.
{"material": "amorphous Co₇₃B₁₅Ga₁₂", "nominal_atomic_percent": {"B": 15.0, "Co": 73.0, "Ga": 12.0}, "how_its_cells_were_made": "The learned potential PET-OMat-S 1.0 cooled 4 melts of about 100 atoms (starting temperature 2600 to 2900 K) at 70 to 81 K/ps, with its pressure corrected to DFT's, to 45% of their starting temperature, and then to 300 K in a few ps. VASP, in r²SCAN at one k-point, with collinear spin from a ferromagnetic start, then relaxed each glass's atoms and volume at 0 K. So fast a quench leaves more disorder than a real glass has, and the composition may really crystallise or unmix.", "cell": "Number 1 of 4. One cell's values scatter about the glass's.", "atoms_in_the_cell": {"B": 15, "Co": 73, "Ga": 12}, "structure": {"method": "A learned potential's quench, relaxed in r²SCAN by VASP.", "cubic_cell_side_angstrom": 10.173, "positions_angstrom": {"B": [[8.06, 8.83, 0.36], [0.74, 1.53, 4.5], [0.32, 5.56, 3.48], [1.71, 3.08, 8.2], [2.01, 8.79, 4.44], [10.1, 2.84, 0.66], [7.75, 1.26, 4.97], [8.99, 3.38, 7.76], [2.71, 3.14, 1.49], [9.11, 6.35, 2.74], [4.64, 0.68, 9.22], [8.53, 2.63, 4.23], [3.79, 5.15, 2.76], [7.19, 5.51, 4.93], [6.29, 6.5, 1.6]], "Co": [[10.12, 8.63, 0.23], [9.42, 1.77, 5.92], [6.1, 0.36, 5.34], [1.05, 2.19, 2.47], [2.92, 6.58, 1.6], [9.25, 0.86, 3.46], [4.82, 5.11, 1.08], [1.41, 5.31, 5.33], [3.74, 4.91, 4.69], [8.47, 0.16, 9.29], [3.59, 8.91, 2.83], [6.24, 6.44, 9.51], [5.0, 5.11, 7.68], [7.35, 6.92, 3.42], [1.02, 9.59, 2.6], [7.31, 4.7, 1.23], [3.61, 9.14, 9.06], [1.71, 2.39, 0.01], [8.33, 7.76, 8.69], [2.34, 2.93, 4.63], [0.09, 3.56, 4.24], [1.94, 4.81, 0.48], [9.73, 5.8, 7.37], [6.42, 1.45, 9.56], [8.15, 5.18, 9.16], [3.02, 1.46, 8.32], [1.83, 5.36, 7.97], [7.3, 6.08, 6.95], [10.14, 1.79, 8.45], [3.47, 3.86, 9.13], [5.89, 3.88, 9.65], [0.43, 9.78, 5.13], [8.22, 3.89, 5.84], [2.87, 0.87, 1.76], [5.56, 6.59, 5.33], [1.57, 1.52, 6.43], [4.84, 6.88, 3.02], [0.69, 7.03, 1.89], [6.27, 9.14, 9.35], [8.2, 4.54, 3.44], [6.62, 2.52, 3.85], [2.52, 0.57, 4.14], [7.47, 0.54, 1.34], [1.93, 4.56, 2.86], [7.02, 3.68, 7.75], [6.53, 8.6, 1.83], [4.74, 7.75, 0.66], [9.12, 7.84, 6.42], [2.49, 9.57, 6.87], [8.93, 8.84, 2.3], [2.45, 6.9, 3.86], [4.1, 3.1, 2.89], [4.23, 2.26, 0.37], [0.04, 7.7, 4.07], [3.88, 8.63, 5.33], [8.24, 6.91, 0.99], [0.16, 4.03, 9.19], [9.83, 4.68, 1.56], [9.85, 0.82, 0.98], [5.07, 10.14, 7.41], [6.19, 2.63, 1.55], [3.11, 3.67, 6.73], [2.38, 8.66, 0.82], [5.86, 4.77, 3.33], [4.84, 10.11, 0.89], [9.2, 5.91, 5.09], [8.58, 2.66, 2.09], [8.27, 2.83, 9.86], [0.5, 3.67, 6.69], [5.06, 2.47, 7.81], [5.81, 8.74, 4.06], [4.99, 7.63, 7.82], [1.29, 7.6, 6.11]], "Ga": [[5.62, 3.78, 5.69], [3.98, 1.43, 5.82], [7.42, 1.28, 7.31], [1.5, 7.86, 8.48], [0.08, 6.29, 9.83], [3.59, 6.32, 9.37], [1.43, 0.14, 9.53], [8.2, 9.17, 4.58], [3.36, 6.49, 6.42], [5.05, 0.81, 3.16], [9.89, 9.84, 7.36], [6.8, 8.54, 6.69]]}}, "density": {"method": "The volume that VASP's r²SCAN gave after the learned potential's quench.", "known_error": "Against 31 measured amorphous metals it was 3% high on average, and its root-mean-square error in a change was 9%.", "g_per_cm3": 8.36}}